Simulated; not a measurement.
{"formula": "NaSnN", "space_group": "P6_3mc", "property": "lattice thermal conductivity", "of": {"temperature_K": 300}, "method": {"name": "the phonons' Boltzmann equation with three-phonon, four-phonon and isotope scattering, and wave-like tunnelling between branches, on forces from r²SCAN+rVV10", "program": "The DFT code, phono3py 4.13 and FourPhonon 1.3, with our own scripts for the force constants", "known_error": "In our test of r²SCAN+rVV10 near 300 K on 14 crystals of layers or chains, and none of molecules, it was typically a factor of 1.4 from the measured value, and mostly too high."}, "notes": ["The conductivity is a mean over directions, for the perfect lattice as it is at 0 K, whether or not that survives to this temperature.", "The force constants were fitted to the forces in 124 randomly displaced supercells, with Born charges found by perturbation theory with r²SCAN.", "Across weak bonds the value is the least sure: in three layered crystals, other random supercells moved it by 11 to 24%, and the ratio of the best direction to the worst by up to 37%.", "The strongest bonds set the cubic forces' share, which says little of a loosely held atom.", "The carriers' medians are weighted by the heat that each mode carries, and that of the free path needn't be the product of the other two. These medians follow whichever modes still carry the heat, so more scattering can raise them.", "The carriers' speed along a direction is only its part that way, and the figures that name no direction are of the mean.", "Branches are counted from the lowest at each wavevector.", "The phonons' mesh has 1,805 wavevectors, and a listed mode's share of the heat is that of all its equivalent wavevectors together. The modes nearest Γ also stand for the longer waves that the mesh misses, so their shares, and those of the lowest frequencies, depend on the mesh.", "The grains' walls are taken to scatter every phonon. The values by axis within one grain include tunnelling.", "The crystal is taken as perfectly ordered, and any mixing of its elements on one kind of site, as in a solid solution, would usually lower the conductivity, and greatly if their masses differ widely.", "Wavevectors q are in the reciprocal axes of the conventional cell.", "The values leave out spin–orbit coupling.", "The remaining notes are on the crystal's structure and ground state.", "One of its competing phases is an azide, and r²SCAN makes azides too stable beside N₂. So an azide can seem stable though the real one would release energy by giving off N₂.", "The gap in r²SCAN+rVV10 is typically 20 to 30% too narrow, by our tests."], "caution": "Some of these results are doubtful; see the notes after them.", "values": {"conductivity_W_per_m_K": 16, "conductivity_by_axis_W_per_m_K": {"a": 21, "b": 21, "c": 4.6}, "isotopically_pure_conductivity_W_per_m_K": 17, "conductivity_in_100_nm_grains_W_per_m_K": 10, "conductivity_by_axis_within_one_100_nm_grain_W_per_m_K": {"a": 14, "b": 14, "c": 2.2}, "frequency_below_which_heat_is_carried_in_100_nm_grains_cm-1": {"50%": 111, "90%": 171}, "percent_of_heat_by_the_lowest_three_branches_in_100_nm_grains": 42, "lattice_thermal_diffusivity_mm2_per_s": 7.6, "isochoric_heat_capacity_MJ_per_m3_K": 2.07, "heat_carriers": {"median_free_path_nm": 44, "median_speed_km_per_s": 2.7, "median_lifetime_ps": 14, "percent_of_heat_capacity_that_carries_half_the_heat": 3.8}, "heat_carriers_along_the_best_direction": {"median_speed_km_per_s": 2.3, "median_lifetime_ps": 13, "percent_of_heat_capacity_that_carries_half_the_heat": 2.8}, "heat_carriers_along_the_worst_direction": {"median_speed_km_per_s": 2.5, "median_lifetime_ps": 29, "percent_of_heat_capacity_that_carries_half_the_heat": 0.21}, "frequency_below_which_heat_is_carried_cm-1": {"50%": 96, "90%": 161}, "percent_of_heat_by_frequency_cm-1": {"0 to 40": 20, "40 to 60": 8, "60 to 80": 12, "80 to 100": 10, "100 to 120": 18, "120 to 140": 15, "140 to 160": 6, "160 to 180": 5, "180 to 200": 2, "over 200": 3}, "percent_of_heat_by_branch": {"1": 13, "2": 16, "3": 19, "4": 13, "5": 15, "6": 11, "7 to 18": 13}, "modes_that_carry_the_most_heat": [{"branch": 3, "at": "q = (1/19, 0, 0)", "equivalent_wavevectors": 6, "frequency_cm-1": 36, "speed_km_per_s": 5.7, "lifetime_ps": 76, "percent_of_heat": 3.8}, {"branch": 2, "at": "q = (1/19, 0, 1/5)", "equivalent_wavevectors": 12, "frequency_cm-1": 27, "speed_km_per_s": 3.3, "lifetime_ps": 93, "percent_of_heat": 2.6}, {"branch": 3, "at": "q = (1/19, 0, 1/5)", "equivalent_wavevectors": 12, "frequency_cm-1": 39, "speed_km_per_s": 5.0, "lifetime_ps": 36, "percent_of_heat": 2.5}, {"branch": 2, "at": "q = (1/19, 0, 0)", "equivalent_wavevectors": 6, "frequency_cm-1": 21, "speed_km_per_s": 3.4, "lifetime_ps": 130, "percent_of_heat": 2.2}, {"branch": 1, "at": "q = (1/19, 0, 1/5)", "equivalent_wavevectors": 12, "frequency_cm-1": 24, "speed_km_per_s": 3.1, "lifetime_ps": 70, "percent_of_heat": 1.8}, {"branch": 4, "at": "q = (1/19, 1/19, 1/5)", "equivalent_wavevectors": 12, "frequency_cm-1": 62, "speed_km_per_s": 5.1, "lifetime_ps": 22, "percent_of_heat": 1.3}, {"branch": 3, "at": "q = (0, 0, 1/5)", "equivalent_wavevectors": 2, "frequency_cm-1": 27, "speed_km_per_s": 4.3, "lifetime_ps": 120, "percent_of_heat": 1.2}, {"branch": 3, "at": "q = (1/19, 0, 2/5)", "equivalent_wavevectors": 12, "frequency_cm-1": 40, "speed_km_per_s": 3.9, "lifetime_ps": 37, "percent_of_heat": 1.2}], "heat_capacity_weighted_anharmonic_linewidth_percent_of_frequency": 1.1, "cubic_forces_at_classical_thermal_displacements_percent_of_harmonic": 19, "four_phonon_percent_of_heat_carrying_phonons_scattering": 12, "tunnelling_percent_of_conductivity": 0}, "structure": {"cell": {"a": 3.32, "c": 10.806}, "sites": [["Na", "2b", "1/3", "2/3", 0], ["Sn", "2a", 0, 0, 0.2443], ["N", "2b", "1/3", "2/3", 0.6456]], "relaxed_in": "r²SCAN+rVV10", "starting_structure": "a measured one from the Crystallography Open Database"}, "ground_state": {"method": "r²SCAN+rVV10", "program": "dft", "energy_above_hull_meV_per_atom": 0, "magnetic_order": "none"}, "notes_on_the_results": {"notes": ["The conductivity would be 22% higher without four-phonon scattering, and 6% lower in the relaxation-time approximation.", "Our own correction for the longest sound waves, which phono3py's mesh samples poorly, gives 6% of the conductivity.", "By the fitted force constants, the lowest optical mode at Γ is 39 cm⁻¹, moving the atoms mostly perpendicular to c, with 82% of its kinetic energy on Sn; and the lowest mode of the waves that double the cell, at A, is 27 cm⁻¹, moving the atoms mostly perpendicular to c, with 79% of its kinetic energy on Sn and 12% on Na. Under 40 cm⁻¹ the fit can be off by tens of cm⁻¹, and can hide a weak instability. A mode can be low because its atoms are heavy, so these shares needn't show which atom is held most loosely.", "A separate calculation of its harmonic spectrum, by frozen waves, found no imaginary mode at its own wavevectors."]}, "run_times": {"this_property": ["Drawing of randomly displaced supercells: 1 s on 4 vCPUs (Intel Xeon).", "r²SCAN+rVV10 single point, 90 runs: from 10 s (18 atoms, 18 k-points) to 22 s (30 atoms, 12 k-points) on 4 vCPUs (AMD EPYC), summing to 24 min.", "r²SCAN+rVV10 single point, 38 runs: from 4 s (24 atoms, 20 k-points) to 13 s (30 atoms, 20 k-points) on 16 vCPUs (AMD EPYC), summing to 5.4 min.", "r²SCAN DFPT permittivity and Born charges with their ground state (6 atoms, 192 k-points, further k-points of its own for the field's response): 26 s on 4 vCPUs (AMD EPYC).", "phono3py and FourPhonon, phonon Boltzmann transport with three-phonon scattering and randomly sampled four-phonon processes, after a fit of force constants to given forces (6 atoms, 1,805 three-phonon q-points): 2.7 min on 16 vCPUs (AMD EPYC).", "Together these used 3.8 vCPU-hours."]}}